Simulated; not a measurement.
{"formula": "Ca2MgSbN", "space_group": "P4/mmm", "property": "Bader charges", "method": {"name": "r²SCAN, with Bader's analysis of the density", "program": "our DFT code", "known_error": "In our tests on over 100 crystals, our DFT code's and VASP's mean charges of an element differed by 0.01 e in the median, and by about 0.3 e at most, in perchlorates, where our DFT code's match a calculation with all the electrons."}, "notes": ["A Bader charge is not an oxidation state: in a salt it's usually smaller, and in an alloy it also counts how the atoms share the space.", "Our own script averages the atoms' charges, and gives any maximum of the density on a bond between two like atoms of a non-metal or metalloid to those atoms.", "Electrons between the atoms, as in an electride, count as an atom's unless the density has a maximum there.", "The values leave out spin–orbit coupling."], "caution": "The crystal's structure or ground state is in some doubt; see the notes after the results.", "structure": {"cell": {"a": 4.897, "c": 4.31}, "sites": [["Ca", "2e", 0, 0.5, 0.5], ["Mg", "1a", 0, 0, 0], ["Sb", "1c", 0.5, 0.5, 0], ["N", "1b", 0, 0, 0.5]], "relaxed_in": "r²SCAN", "starting_structure": "a calculated one from the Alexandria database"}, "values": {"mean_charges_e": {"Ca": 1.39, "Mg": 1.6, "Sb": -2.14, "N": -2.24}, "mean_basin_volumes_Å3": {"Ca": 13.4, "Mg": 7.1, "Sb": 48.4, "N": 21.1}}, "ground_state": {"method": "r²SCAN", "program": "our DFT code", "energy_above_hull_meV_per_atom": 34, "magnetic_order": "none"}, "notes_on_the_results": {"notes": ["The remaining notes are on the crystal's structure and ground state.", "The ground state's bands, in r²SCAN, touch or overlap only slightly, and that functional can close a real gap."]}, "run_times": {"this_property": ["Our DFT code, r²SCAN single point with Bader charges (5 atoms, 360 k-points): 8 s on 4 vCPUs (AMD EPYC)."]}}